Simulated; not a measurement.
{"formula": "Y5Sc4Ir4", "space_group": "I4/m", "property": "Mössbauer parameters", "of": {"nucleus": "193Ir"}, "method": {"name": "r²SCAN", "program": "dft", "known_error": "These runs use's own PAW data, which differ from the ground state's."}, "notes": ["Spin–orbit coupling is left out, which can move the gradients at and beside Ir. In our tests it moved some heavy elements' by next to nothing, and Bi's in Bi₂Se₃ by over half."], "values": {"sites": {"Ir": {"isomer_shift_mm_per_s": 2.4, "quadrupole_splitting_mm_per_s": -3.66, "Vzz_1e21_V_per_m2": -21.8, "asymmetry": 0.75, "Vzz_axis": "at right angles to c"}}}, "structure": {"cell": {"a": 11.862, "c": 4.196}, "sites": [["Y", "2a", 0, 0, 0], ["Y", "8h", 0.3093, 0.3701, 0], ["Sc", "8h", 0.1086, 0.5945, 0], ["Ir", "8h", 0.0724, 0.2557, 0]], "relaxed_in": "r²SCAN", "starting_structure": "a calculated one from the Alexandria database"}, "ground_state": {"method": "r²SCAN", "program": "dft", "energy_above_hull_meV_per_atom": 70, "magnetic_order": "none"}, "notes_on_the_results": {"notes": ["The parameters are for atoms at rest. Velocities are for the γ ray of 73 keV. The splitting has the sign of eQVzz, for the ground level's tabulated quadrupole moment Q of +751 mb (Stone, IAEA, INDC(NDS)-0833, 2021).", "By Löwdin's projections in the DFT code, Ir's d orbitals hold 8.19 electrons, and dxy + dx²−y² − (dxz + dyz)/2 − dz² is +0.01, with z along the axis of Vzz. These counts move charge from anions to cations, so they compare only between sites with like neighbours, and to about 0.03 electron. A positive imbalance makes Vzz more positive, but uneven p orbitals, which aren't counted, often outweigh it.", "The isomer shift is against Ir metal, from the density at the nucleus by a straight line that is fitted to the measured shifts of 7 sites. So few sites make the known error itself unsure, and five of them are complex ions, which we calculated in salts of our own choice."]}, "run_times": {"this_property": ["r²SCAN single point with electric field gradients (13 atoms, 648 k-points): 2.0 min on 4 vCPUs (Intel Xeon).", "r²SCAN single point with electric field gradients on a coarser k-mesh as a check (13 atoms, 324 k-points): 49 s on 4 vCPUs (Intel Xeon).", "r²SCAN single point (13 atoms, 324 k-points): 11 s on 16 vCPUs (AMD EPYC).", "Together these used 14 vCPU-minutes."]}}